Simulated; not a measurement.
{"formula": "TaCrSi4", "space_group": "C2/m", "property": "relaxed structure and formation energy", "method": {"name": "r²SCAN", "program": "dft", "known_error": "On alloys and other crystals with few anions or none in our tests, it missed measured formation enthalpies by 0.05 eV per atom and volumes by 1.5% on average. Its competing phases and elements may have used any of our builds. Put on one zero, their energies agreed within 0.13 meV per atom in nine of ten, but about one magnetic run in fifty ended in another state."}, "notes": ["A learned potential took the relaxation's first steps, and DFT finished it. No distortion of lower symmetry was looked for, except any that an order of spins or orbitals brings, so the crystal may be unstable against one.", "The values with spin–orbit coupling rest on a further run, with no atom moved. All the others leave it out.", "The hull is built from a list of measured and predicted phases of these elements, in the same method. Most of those were relaxed by a learned potential and then loosely by DFT, which in a few left the potential's cell as it was.", "In our tests the cohesive energies of 22 transition metals missed by 0.4 eV per atom on average, and a compound carries its elements' errors in proportion.", "The states at the Fermi level are averaged over about 0.1 eV.", "A label such as Si1 counts that element's sites, in the structure's order.", "The formation energy is relative to bcc Ta, antiferromagnetic bcc Cr and diamond Si.", "Our list of phases has no other structure of this formula, so none was compared.", "r²SCAN puts the magnetic metals Cr, Fe and Co too low in energy beside many of their compounds, so one that has been made can seem unstable, most of all where that element is among its competing phases. In our tests, the formation energies of CoSb, Co₂P, Zr₂Co, HfCo₂, FeGe, FeSi and Cr₃Si lay about 0.1 to 0.2 eV per atom above measured ones, but those of Pt's alloys with Cr or Fe (CrPt₃, FePt, FePt₃ and Fe₃Pt) lay about as far below."], "values": {"formation_energy_eV_per_atom": -0.262, "energy_above_hull_meV_per_atom": 102, "cohesive_energy_eV_per_atom": 5.28, "band_gap_eV": 0.0, "states_at_fermi_level_per_eV_per_atom": 0.31, "unenhanced_sommerfeld_coefficient_mJ_per_K2_per_mol_of_atoms": 0.74, "density_g_per_cm3": 7.28, "volume_Å3_per_atom": 13.12, "magnetic_order": "none", "formation_energy_with_spin_orbit_eV_per_atom": -0.261, "band_gap_with_spin_orbit_eV": 0.0, "states_at_fermi_level_with_spin_orbit_per_eV_per_atom": 0.31, "dimensions_of_bonding": 3, "is_polar": false, "nearest_neighbours_Å": {"Cr–Si": 2.52, "Si–Si": 2.52, "Ta–Si": 2.64}, "neighbours": {"Ta": "10 Si (6 at 2.64 and 4 at 2.65 Å), 2 Ta at 3.15 Å and 2 Cr at 3.20 Å", "Cr": "10 Si (4 at 2.52, 4 at 2.53 and 2 at 2.63 Å), 2 Cr at 3.15 Å and 2 Ta at 3.20 Å", "Si1": "2 Cr at 2.52 Å, 5 Si (1 at 2.56, 2 at 2.60 and 2 at 2.77 Å) and 3 Ta (1 at 2.64 and 2 at 2.65 Å)", "Si2": "5 Si (2 at 2.52, 1 at 2.56 and 2 at 2.60 Å), 3 Cr (2 at 2.53 and 1 at 2.63 Å) and 2 Ta at 2.64 Å"}, "lowest_mixture_of_other_formulas": [{"formula": "CrSi2", "space_group": "I4/mmm", "share_of_atoms": 0.5, "formation_energy_eV_per_atom": -0.267, "structure_is_from": "the Materials Project"}, {"formula": "TaSi2", "space_group": "P6_422", "share_of_atoms": 0.5, "formation_energy_eV_per_atom": -0.46, "structure_is_from": "the Materials Project"}], "energy_above_that_mixture_meV_per_atom": 102}, "structure": {"cell": {"a": 8.44, "b": 3.147, "c": 6.391, "beta": 111.92}, "sites": [["Ta", "2a", 0, 0, 0], ["Cr", "2c", 0, 0, 0.5], ["Si", "4i", 0.3367, 0, 0.1856], ["Si", "4i", 0.3359, 0, 0.6547]], "relaxed_in": "r²SCAN", "before_relaxation": {"source": "a calculated one from the Alexandria database", "space_group": "C2/m", "cell": {"a": 8.503, "b": 3.176, "c": 6.424, "beta": 111.87}, "sites": [["Ta", "2a", 0, 0, 0], ["Cr", "2c", 0, 0, 0.5], ["Si", "4i", 0.3363, 0, 0.1845], ["Si", "4i", 0.3356, 0, 0.6554]]}}, "notes_on_the_results": {"notes": ["The CrSi₂ in the mixture lies 21 meV per atom below a measured form, which is in space group P6_422 (COD 1532201).", "No lower state came from starting with parallel or opposed spins."]}, "run_times": {"relaxation_and_ground_state": ["The learned potential PET-OMat, first guess at the structure, which DFT may not use (6 atoms): 9 s on 4 vCPUs (Intel Xeon).", "r²SCAN single point, 11 runs (6 atoms): from 7 s (648 k-points, light settings) to 20 s (648 k-points, spin-polarised, light settings) on 4 vCPUs, summing to 2.3 min.", "r²SCAN single point, 10 runs (spin-polarised, light settings): from 9 s (12 atoms, 324 k-points) to 39 s (24 atoms, 200 k-points) on 16 vCPUs (AMD EPYC), summing to 2.8 min.", "r²SCAN relaxation, 4 runs (6 atoms): from 8 s (480 k-points, 6 steps) to 20 s (480 k-points, spin-polarised, 8 steps) on 16 vCPUs (AMD EPYC), summing to 62 s.", "r²SCAN single point (12 atoms, 288 k-points, spin-polarised, light settings): 27 s on 16 vCPUs (AMD EPYC).", "r²SCAN single point with band energies (6 atoms, 648 k-points, bands at 869 k-points): 9 s on 16 vCPUs (AMD EPYC).", "r²SCAN single point with density of states (6 atoms, 240 k-points, 1,920-point k-mesh for the density of states): 10 s on 16 vCPUs (AMD EPYC).", "r²SCAN+SOC single point with density of states (6 atoms, 240 k-points, 1,920-point k-mesh for the density of states): 14 s on 16 vCPUs (AMD EPYC).", "Together these used 87 vCPU-minutes."]}}